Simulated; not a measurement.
{"formula": "Co2SnAs", "space_group": "P2_1/c", "property": "magnetic ground state among collinear orders", "method": {"name": "r²SCAN", "program": "dft", "known_error": "On metals of V to Ni other than oxides and halides in our tests, it told rightly whether a magnet has a net moment or is an antiferromagnet in 82 of 96, made strong magnets' net moments 14% too large on average, and gave moments to 13 of 22 that have no magnetic order. Its competing phases and elements may have used any of our builds. Put on one zero, their energies agreed within 0.13 meV per atom in nine of ten, but about one magnetic run in fifty ended in another state."}, "notes": ["The moments are spins alone, and a site's is that within a sphere whose radius is about 0.4 of its atom's shortest bond.", "A label such as Co1 counts that element's sites, in the structure's order.", "The values with spin–orbit coupling rest on a further run, with no atom moved and the spins started along c. All the others leave it out.", "r²SCAN puts the magnetic metals Cr, Fe and Co too low in energy beside many of their compounds, so one that has been made can seem unstable, most of all where that element is among its competing phases. r²SCAN puts grey tin, the reference for Sn, about 0.1 eV per atom too far below white tin, the metal (against the real difference in Mehl et al., arXiv:2010.07168). So a metal's formation energy can be about 0.1 eV too high for each Sn atom, as our fit to measured intermetallics also finds, with a wide scatter. That changes its energy above the hull only where elemental Sn is a competing phase.", "Plain r²SCAN's moments in the antiferromagnetic metals that we tested were about right where the measured ones are large, but 1 to 2 μB too high where those are about 2 μB or less. Plain r²SCAN also gives moments, small or large, to many metals that have no magnetic order."], "caution": "Some of these results are doubtful; see the notes after them.", "structure": {"cell": {"a": 7.089, "b": 6.19, "c": 5.328, "beta": 90.19}, "sites": [["Co", "4e", 0.0919, 0.2052, 0.4972], ["Co", "4e", 0.3295, 0.7191, 0.0036], ["Sn", "4e", 0.3829, 0.1002, 0.2193], ["As", "4e", 0.1224, 0.5622, 0.2989]], "relaxed_in": "r²SCAN", "starting_structure": "a calculated one from the Alexandria database"}, "values": {"magnetic_order": "antiferromagnetic", "kind_of_order_is_decided_in_this_method": true, "net_moment_μB_per_formula_unit": 0.0, "site_moments_μB": {"Co1": [0.58, -0.58], "Co2": [0.15, -0.15]}, "with_spin_orbit": {"sizes_of_spin_moments_μB": {"Co": {"from": 0.12, "to": 0.54}}}, "without_it_on_the_same_k_points": {"sizes_of_spin_moments_μB": {"Co": {"from": 0.13, "to": 0.55}}}, "list_of_orders": [{"order": "the ground state's order (spins opposed in all of the Co1–Co1 pairs at 2.72 Å)", "energy_meV_per_magnetic_atom": -3.6}, {"order": "no moments", "energy_meV_per_magnetic_atom": 0}]}, "ground_state": {"method": "r²SCAN", "program": "dft", "energy_above_hull_meV_per_atom": 27}, "notes_on_the_results": {"notes": ["By their coarse meshes of k-points, the list's energies can be several meV off.", "Spins are opposed in all of the Co1–Co1 pairs at 2.72 Å and in all at 2.85 Å. The spins form alternating (011) layers, 1.7 to 2.4 Å apart. DFT often gives a metal weak moments that the real one lacks, so this one's may not be real.", "This is the lowest state found from nine collinear starts. The list's distances and energies, per magnetic atom, are from rougher runs with fewer k-points, on the structure relaxed from parallel spins. With the two compared states relaxed and with the full k-points, this state lies 4.8 meV per magnetic atom below the state without moments. The atoms that count as magnetic here are half of the Co.", "The ground state's bands, in r²SCAN, touch or overlap only slightly, and that functional can close a real gap."]}}